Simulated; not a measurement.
{"formula": "CsTlWCl6", "space_group": "P312", "property": "magnetic ground state among collinear orders", "method": {"name": "r²SCAN+U+rVV10 (U = 3 eV on W)", "program": "dft", "known_error": "On oxides and halides with a U in our tests, it told rightly whether a magnet has a net moment or is an antiferromagnet in 158 of 184, missed measured ordered moments by 0.3 μB on average, and gave an order to 10 of 11 that really have none. Its competing phases and elements may have used any of our builds. Put on one zero, their energies agreed within 0.13 meV per atom in nine of ten, but about one magnetic run in fifty ended in another state."}, "notes": ["The moments are spins alone, and a site's is that within a sphere whose radius is about 0.4 of its atom's shortest bond. That holds only a third to three quarters of a 4d or 5d ion's spin.", "The values with spin–orbit coupling rest on a further run, with no atom moved and the spins started along c. All the others leave it out.", "The magnetic orders were compared without spin–orbit coupling, which is strong on W, and can change which is lowest."], "caution": "Some of these results are doubtful; see the notes after them.", "structure": {"cell": {"a": 7.571, "c": 6.443}, "sites": [["Cs", "1a", 0, 0, 0], ["Tl", "1d", "1/3", "2/3", 0.5], ["W", "1f", "2/3", "1/3", 0.5], ["Cl", "6l", 0.4115, 0.0728, 0.7168]], "relaxed_in": "r²SCAN+U+rVV10 (U = 3 eV on W)", "starting_structure": "a calculated one from the Alexandria database"}, "values": {"magnetic_order": "antiferromagnetic", "kind_of_order_is_decided_in_this_method": false, "net_moment_μB_per_formula_unit": 0.0, "site_moments_μB": {"W": [1.27, -1.27]}, "with_spin_orbit": {"sizes_of_spin_moments_μB": {"W": 1.23}}, "without_it_on_the_same_k_points": {"sizes_of_spin_moments_μB": {"W": 1.27}}, "list_of_orders": [{"order": "the ground state's order (spins opposed in all of the W–W pairs at 6.44 Å and none at 7.57 Å)", "energy_meV_per_magnetic_atom": -0.4}, {"order": "parallel spins", "energy_meV_per_magnetic_atom": 0}, {"order": "spins opposed in all of the W–W pairs at 6.44 Å and 2/3 at 7.57 Å", "energy_meV_per_magnetic_atom": 0.3}, {"order": "spins opposed in none of the W–W pairs at 6.44 Å and 2/3 at 7.57 Å", "energy_meV_per_magnetic_atom": 0.6}]}, "ground_state": {"method": "r²SCAN+U+rVV10", "program": "dft", "energy_above_hull_meV_per_atom": 116}, "notes_on_the_results": {"notes": ["By their coarse meshes of k-points, the list's energies can be several meV off.", "The magnetic order is undecided, since the lowest states are too close to rank with confidence. One of them has a net moment of 2.0 μB per formula unit, and the values are for another. Spins are opposed in all of the W–W pairs at 6.44 Å and in none at 7.57 Å. The spins form alternating (001) layers, 6.4 Å apart. With its spins parallel, the net moment is 2.00 μB per formula unit, which counts the spin outside the spheres too.", "This is the lowest state found from five collinear starts. The list's distances and energies, per W, are from rougher runs with fewer k-points, on the structure relaxed from parallel spins. With the full k-points, and relaxed only where that promised a gain, this state lies 0.4 meV per W below parallel spins. Relaxing this order promised next to no gain, so its structure is the one to which the parallel start relaxed. The gap depends on the order: in r²SCAN+U+rVV10 and on the same k-points, another state, with a net moment of 2.0 μB per formula unit, has a gap that is 0.15 eV narrower. In the rougher runs, an opposed order at +0.3 meV per W has a gap in r²SCAN+U+rVV10 that is 0.22 eV wider than parallel spins'. The list leaves out the state without moments, which lies at +1323.", "The electrons with a U may settle in several states, and this is the lowest that a search found in this cell.", "The gap in r²SCAN+U+rVV10 may be too narrow, but a U on Mo or W can also open a gap in a crystal that is really a metal."]}}